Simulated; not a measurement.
{"formula": "RbK2InCl6", "space_group": "R3", "property": "band gap", "method": {"name": "HSE06, without phonons or spin–orbit coupling, but for the values that name the coupling", "program": "dft"}, "notes": ["Coordinates of k are in the reciprocal axes of the conventional cell."], "structure": {"cell": {"a": 7.613, "c": 18.996}, "sites": [["Rb", "3a", 0, 0, 0], ["K", "3a", 0, 0, 0.2103], ["K", "3a", 0, 0, 0.7218], ["In", "3a", 0, 0, 0.5093], ["Cl", "9b", 0.0166, 0.7435, 0.5903], ["Cl", "9b", 0.077, 0.3707, 0.1034]], "relaxed_in": "r²SCAN+rVV10", "starting_structure": "a calculated one from the Alexandria database"}, "values": {"band_gap_eV": 5.33, "gap_type": "indirect", "valence_top_at": "zone-boundary point k = (0.5, 0, 0.5)", "conduction_bottom_at": "Γ", "least_direct_gap_eV": 5.41, "least_direct_gap_at": "Γ", "band_gap_with_spin_orbit_eV": 5.31}, "ground_state": {"method": "r²SCAN+rVV10", "program": "dft", "energy_above_hull_meV_per_atom": 53, "band_gap_eV": 4.48, "magnetic_order": "none"}, "notes_on_the_results": {"notes": ["The gap with spin–orbit coupling is HSE06's, less the 0.02 eV that the coupling takes from the gap in r²SCAN on this structure."], "on_the_method": {"known_error": "In our tests on ten ionic halides to which it gave 4 to 6 eV, HSE06 was 1.1 to 2.6 eV narrower than the measured band gap."}}, "run_times": {"this_property": ["HSE06 single point with band energies (10 atoms, 16 k-points, bands at 2 k-points): 24 s on 16 vCPUs (Intel Xeon).", "r²SCAN single point, 2 runs (10 atoms): 10 s (3×3×3 k-mesh) and 11 s (5×5×5 k-mesh) on 4 vCPUs (AMD EPYC).", "r²SCAN single point with band energies, 2 runs (10 atoms, 3×3×3 k-mesh): 9 s (bands at 11 k-points) and 16 s (bands at 41 k-points) on 4 vCPUs (AMD EPYC).", "r²SCAN+SOC single point with band energies (10 atoms, 3×3×3 k-mesh, with a search for the band edges over many further k-points): 72 s on 16 vCPUs (Intel Xeon).", "Together these used 29 vCPU-minutes.", "Of these, the runs added for a study of the band edges with spin–orbit coupling (methods run: r²SCAN, r²SCAN+SOC) used 22 vCPU-minutes.", "A calculation may also rest on runs that weren't added for it."]}}